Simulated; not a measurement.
{"formula": "La4AlSi3", "space_group": "Pmm2", "property": "surface energy and work function", "of": {"face": "(0 0 1)", "terminations": ["La, with Si at 0.88 Å and Al at 2.40 Å beneath it as cut", "La, with Si at 0.87 Å, Si at 2.35 Å, La at 3.22 Å and La at 5.70 Å beneath it as cut"]}, "method": {"name": "r²SCAN on a slab", "program": "dft", "known_error": "In our r²SCAN tests on four faces of Fe and Ni, work functions were 0.25 to 1.0 eV too low, and Fe's mean surface energy matched measurement; other magnets' are untested."}, "notes": ["The slab was started in the crystal's magnetic order, and no other was tried at the face.", "The surface stress is rough: in our test on one face of a metal, it went from 0.8 to 1.9 N/m with the mesh and the thickness.", "The slab's two sides differ, so its energy and stress are their means, and any pair of numbers is in the order of the terminations.", "The slab is bare and stoichiometric. A learned potential (PET-OMat) chose its cut and starting positions, from which r²SCAN relaxed it, with its middle held. A reconstruction may have been missed, and no other thickness was tried.", "The remaining notes are on the crystal's structure and ground state.", "r²SCAN can give a metal moments that are too large, or that the real one lacks, and can choose the wrong order."], "structure": {"cell": {"a": 4.084, "b": 4.577, "c": 11.503}, "sites": [["La", "1a", 0, 0, 0], ["La", "1b", 0, 0.5, 0.4922], ["La", "1c", 0.5, 0, 0.2798], ["La", "1d", 0.5, 0.5, 0.784], ["Al", "1a", 0, 0, 0.701], ["Si", "1b", 0, 0.5, 0.2043], ["Si", "1c", 0.5, 0, 0.5684], ["Si", "1d", 0.5, 0.5, 0.0756]], "relaxed_in": "r²SCAN", "starting_structure": "a calculated one from the Alexandria database", "slab": {"atoms": 8, "thickness_A": 11.5, "surface_cell": {"a": 4.08, "b": 4.58, "gamma": 90.0}}}, "values": {"mean_surface_energy_J_per_m2": 0.67, "work_function_eV": [2.12, 2.19], "mean_tensile_surface_stress_averaged_over_directions_N_per_m": 1.3, "outer_atoms_move_out_from_slab_middle_A": [{"La": -0.1}, {"La": -0.09}]}, "ground_state": {"method": "r²SCAN", "program": "dft", "energy_above_hull_meV_per_atom": 17, "magnetic_order": "ferrimagnetic", "kind_of_order_is_decided_in_this_method": false}, "notes_on_the_results": {"notes": ["The cut breaks 21.4 La–La (3.92 Å) and 10.7 La–Si (3.31 to 3.32 Å) bonds per nm², for the two new faces together.", "Another cut of this face gives 0.66 J/m², as the mean of its two sides."]}, "run_times": {"this_property": ["The learned potential PET-OMat, first guess at the structure, which DFT may not use (8 atoms): 12 s on 4 vCPUs (Intel Xeon).", "The learned potential PET-OMat, screening and relaxations of candidate slabs, 3 runs (at most 96 atoms): from 21 s (1 face) to 1.9 min (12 faces) on 16 vCPUs (AMD EPYC), summing to 2.7 min.", "r²SCAN relaxation in a fixed cell, 4 runs (spin-polarised, cell with vacuum): from 32 s (8 atoms, 72 k-points, 5 steps) to 3.6 min (24 atoms, 32 k-points, 5 steps) on 16 vCPUs, summing to 7.8 min.", "r²SCAN single point, 7 runs (spin-polarised): from 30 s (8 atoms, 1,050 k-points) to 3.9 min (24 atoms, 60 k-points, cell with vacuum) on 16 vCPUs, summing to 10 min.", "Together these used 5.5 vCPU-hours.", "These runs were for 4 cuts of its faces together."]}}